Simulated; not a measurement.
{"formula": "KPt6AgB2", "space_group": "P6/mmm", "property": "plasma frequency and Fermi velocity", "method": {"name": "r²SCAN", "program": "The DFT code and BoltzTraP2 26.3.1", "known_error": "In our tests on 28 metals, its plasma frequencies missed the measured ones by 13% in the median and were mostly too high, most of all in the magnets Fe and FeSn, at 1.7 and 2.6 times the measured."}, "notes": ["BoltzTraP2 interpolated the bands from 1836 irreducible k-points. The sums over the Fermi surface are at 300 K, without spin–orbit coupling. The plasma frequency is Drude's, unscreened. All electrons are taken to have one mean free path λ, which isn't calculated. Correlations that make electrons heavier are left out."], "structure": {"cell": {"a": 5.595, "c": 5.578}, "sites": [["K", "1a", 0, 0, 0], ["Pt", "6i", 0.5, 0, 0.2593], ["Ag", "1b", 0, 0, 0.5], ["B", "2c", "1/3", "2/3", 0]], "relaxed_in": "r²SCAN", "starting_structure": "a calculated one, made by putting other elements into a structure from the Materials Project or the Crystallography Open Database and relaxing it with the learned potential PET-OMat"}, "values": {"plasma_frequency_eV": 5.73, "rms_fermi_velocity_1e5_m_per_s": 7.62, "resistivity_times_mean_free_path_1e-16_ohm_m2": 11.9, "lowest_plasma_frequency_eV": 5.05, "highest_plasma_frequency_eV": 6.89, "resistivity_times_mean_free_path_along_best_axis_1e-16_ohm_m2": 9.09, "resistivity_times_mean_free_path_along_worst_axis_1e-16_ohm_m2": 14.2}, "ground_state": {"method": "r²SCAN", "program": "dft", "energy_above_hull_meV_per_atom": 16, "magnetic_order": "none"}, "notes_on_the_results": {"notes": ["The plasma frequency is 5.05 eV in the ab plane and 6.89 along c, with a root mean square of 5.73. On their own k-mesh, these sums have 0.33 states per eV and atom at the Fermi level.", "The resistivity times λ is 14.2 × 10⁻¹⁶ Ω m² in the ab plane and 9.09 along c, with a harmonic mean of 11.9."]}, "run_times": {"this_property": ["r²SCAN single point with band energies (10 atoms, 7×7×7 k-mesh, bands at 60 k-points): 7 s on 4 vCPUs (AMD EPYC).", "r²SCAN single point with band energies, 9 runs (10 atoms, 7×7×7 k-mesh): from 5 s (bands at 133 k-points) to 28 s (bands at 918 k-points) on 16 vCPUs, summing to 2.2 min.", "BoltzTraP2, band interpolation and Boltzmann transport, 5 runs (10 atoms, 7 bands): from 13 s (133 irreducible k-points) to 53 s (1,836 irreducible k-points) on 4 vCPUs (AMD EPYC), summing to 1.9 min.", "Together these used 43 vCPU-minutes."]}}